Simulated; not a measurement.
{"formula": "Ge7Si9", "space_group": "P1", "property": "orbital make-up of the electronic states", "method": {"name": "r²SCAN, with Löwdin's projections of the states", "program": "our DFT code", "known_error": "In our tests on 61 crystals, our DFT code and VASP agreed within 0.05 eV on a centre and 1 point on a share nine times in ten, but another choice of orbitals often changes a share by 10 to 60% of itself, and typically moves a centre by 0.1 eV, or by 0.3 for an early metal's d and 0.7 for a metal's p."}, "notes": ["Our DFT code projects the states on free atoms' orbitals, made orthogonal by Löwdin's method, and our own script averages over energy, so counts and shares are approximate.", "A shell's centre is the mean energy of the middle 80% of its filled states, over all its element's atoms, and its marks are the means around their 10% and 90% points. Its count includes its share of the bonds, so a formally empty shell has one too.", "Energies are from the valence-band top, and states are counted down to −17 eV. A shell may have gaps between its marks, so its centre is a mean and needn't be a level. Weight in a distant band can pull a mark far out, and the centre too.", "The shares of the highest filled and the lowest empty state are means over any states that are degenerate with them. Those within 0.3 eV can differ, since a flatter band nearby can outweigh that state.", "The rest of the states lies in shells that aren't named, such as most elements' outer s, or in no orbital, as between the atoms."], "values": {"filled_shells": {"Ge 4s": {"electrons_per_atom": 1.3, "centre_eV": -9.33, "lower_mark_eV": -11.9, "upper_mark_eV": -5.1}, "Ge 4p": {"electrons_per_atom": 2.8, "centre_eV": -3.66, "lower_mark_eV": -8.9, "upper_mark_eV": -1.3}, "Si 3p": {"electrons_per_atom": 2.7, "centre_eV": -3.86, "lower_mark_eV": -8.9, "upper_mark_eV": -1.5}}, "shares_within_0.3_eV_of_the_valence_band_top_percent": {"Ge 4p": 50, "Si 3p": 47, "the rest": 3}, "shares_within_0.3_eV_of_the_conduction_band_bottom_percent": {"Si 3p": 37, "Ge 4p": 22, "Ge 4s": 17, "the rest": 25}, "shares_of_the_highest_filled_state_percent": {"Ge 4p": 53, "Si 3p": 44, "the rest": 3}, "shares_of_the_lowest_empty_state_percent": {"Si 3p": 45, "Ge 4s": 17, "Ge 4p": 16, "the rest": 22}}, "structure": {"cell": {"a": 7.827, "b": 7.831, "c": 11.07, "alpha": 90, "beta": 89.99, "gamma": 90}, "sites": [["Ge", "1a", 0, 0, 0], ["Ge", "1a", 0.0003, 0.4942, 0.4994], ["Ge", "1a", 0.2482, 0.494, 0.1236], ["Ge", "1a", 0.2503, 0.7521, 0.2481], ["Ge", "1a", 0.252, 0.4981, 0.6296], ["Ge", "1a", 0.4953, 0.2483, 0.3771], ["Ge", "1a", 0.4953, 0.7504, 0.8791], ["Ge", "1a", 0.4992, 0.7494, 0.3796], ["Ge", "1a", 0.7463, 0.4941, 0.627], ["Ge", "1a", 0.748, 0.7494, 0.2465], ["Ge", "1a", 0.75, 0.0039, 0.6256], ["Ge", "1a", 0.7519, 0.2483, 0.249], ["Ge", "1a", 0.7519, 0.7495, 0.7528], ["Ge", "1a", 0.9991, 0.7532, 0.3768], ["Si", "1a", 0.0028, 0.0035, 0.502], ["Si", "1a", 0.0027, 0.2447, 0.3744], ["Si", "1a", 0.0027, 0.7469, 0.8764], ["Si", "1a", 0.2466, 0.2457, 0.2506], ["Si", "1a", 0.2465, 0.752, 0.7517], ["Si", "1a", 0.2483, 0.0001, 0.6282], ["Si", "1a", 0.2499, 0.246, 0.7538], ["Si", "1a", 0.2518, 0.0035, 0.1251], ["Si", "1a", 0.4957, 0, 0.5045], ["Si", "1a", 0.4984, 0.0037, 0.0024], ["Si", "1a", 0.498, 0.4978, 0.5021], ["Si", "1a", 0.4991, 0.2478, 0.8766], ["Si", "1a", 0.5008, 0.4945, 1.0001], ["Si", "1a", 0.7465, 0, 0.1228], ["Si", "1a", 0.7483, 0.2483, 0.7551], ["Si", "1a", 0.7499, 0.4978, 0.1213], ["Si", "1a", 0.9975, 0.498, 0.9975], ["Si", "1a", 0.9992, 0.2511, 0.8742]], "relaxed_in": "r²SCAN", "starting_structure": "a calculated one from the Open Quantum Materials Database"}, "ground_state": {"method": "r²SCAN", "program": "our DFT code", "energy_above_hull_meV_per_atom": 9, "magnetic_order": "none"}, "notes_on_the_results": {"notes": ["The remaining notes are on the crystal's structure and ground state.", "At its size, the gap in r²SCAN is typically 20 to 40% too narrow, by our tests, and can be under half the real one."]}, "run_times": {"this_property": ["Our DFT code, r²SCAN single point with density of states (32 atoms, 48 k-points, 245-point k-mesh for the density of states): 5.6 min on 16 vCPUs (AMD EPYC)."]}}